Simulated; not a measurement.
{"film": "amorphous In–Ga–Zn oxide (In:Ga:Zn = 3:1:1)", "defect": "one added H", "method": "Plane-wave PAW DFT in VASP 6.6.1, with the potentials In_d, Ga_d_GW, Zn, O and H, at 450 eV, in a periodic amorphous cell of about 72 metal atoms, made self-consistent at the one k-point (¼, ¼, ¼). Each run begins with a rough one in PBEsol, which in a charged cell gives a BRMIX warning, as it starts from neutral atoms. Every run is a single point at a structure that r²SCAN relaxed in our DFT code, in a cell that a learned potential had quenched. A defect's structure is a minimum from a search about one site. It needn't be the lowest there, nor its charge the stable one. The cell has one defect for about 100 O, and a uniform background cancels any charge. Its O are matched to the perfect film's by the least movement, which also names any vacant site, and a distance from the defect is from the nearest of that site and its H. The O K edge is the absorption of X-rays by one O's 1s electron, in the dipole approximation, as the mean of three polarisations. The cell is made self-consistent, without spin, with a whole 1s electron or half of one taken from that O and from the cell, in the meta-GGA r²SCAN or LAK. With that density held, the empty levels are found at four special k-points. A line's energy is its level, plus the cost in total energy of the whole hole in the same functional, plus one constant for each method, which puts crystalline ZnO's highest peak at 537.6 eV, the median of seven published spectra, which span 1.1 eV. Lines are Gaussians, 1 eV wide at half height, and there are no vibrations or excitations of a second electron. Everything is for 528 to 548 eV. The edge is where the cross-section first reaches 0.25 Mb, the mean energy is weighted by it, and a peak is a maximum that stands out by 3% of the highest. An initial-state shift is the depth of r²SCAN's 1s level with no hole, less the mean in the perfect cell. For that, the levels of the half of the atoms that lie furthest from the defect are aligned with the perfect cell's. The O is the hydroxyl's, or at a vacancy the one within 4 Å whose level the vacancy changes most, up or down. It's compared with the O at the same site of the perfect film. A film's spectrum would be the mean over all its O. The initial-state shifts aren't corrected for the charged defect's periodic images or background. In, Ga and Zn count as bonded to O within 2.65, 2.35 and 2.5 Å, and to H within 2.45, 2.2 and 2.25, and H to O within 1.3.", "film's_making": "The film is modelled by 8 cubic, periodic and stoichiometric cells of 168 atoms, with no surface and no hydrogen of their own. A learned potential cooled each from a melt, at 10 K/ps from 1,900 to 700 K, at no pressure. r²SCAN relaxed the cells to zero pressure, though a cube keeps a shear stress of about 1 GPa, and aged them: it put a vacancy (neutral, and +2) or a proton at each O, or a hydride beside each metal atom, relaxed, undid that and relaxed again, and kept any form that was over 0.04 eV lower with no O–O or metal–metal bond. A wider search can still find lower ones. A sputtered or ALD film isn't made so, and its structure may differ.", "known_errors": "At three sites in r²SCAN with a whole hole, a 3×3×3 mesh in place of the four k-points changed the cross-section by 1% on average, and moved the edge and peaks by at most 0.1 eV, though a faint peak can come or go. No larger cell was tried, and no second code has repeated a spectrum.", "lab_check": "Six measured peaks of crystalline β-Ga₂O₃, In₂O₃ and Mg(OH)₂ were compared with our nearest ones. On the scale that we had fixed beforehand, from the highest peaks of ZnO and MgO, r²SCAN's with a whole hole were 1.0 eV off on average, or 30% of the peaks' spacing, which misses our bar of 15%. That matched different peaks of MgO, so after seeing the spectra we set the scale here on ZnO alone. On it the miss is 0.5 eV (15%) with a whole hole in either functional, which is no fresh test. Half a hole does as well on the oxides, but gives no separate first peak in the hydroxide. The heights weren't checked, and we found no measured spectrum of a film like these or of a defect.", "series": "O K edges: added H atoms in amorphous In–Ga–Zn oxide (In:Ga:Zn = 3:1:1)", "cell": {"name": "cell 8, site 123", "atoms_with_no_defect": "In42 Ga14 Zn14 O98", "side_Å": 12.97, "film's_density_g/cm³": 6.27}, "charge": "+1", "hydrogen_is": "a hydroxyl", "atoms_within_4_Å_of_the_defect_or_described_below,_by_their_numbers_in_this_cell,_xyz_in_Å": "H 168: 0.00 0.00 0.00; O 83: 0.67 0.23 0.65; O 129: 0.05 1.46 -1.91; In 11: 1.69 1.69 -0.76; Ga 52: -0.05 -0.23 -2.56; O 70: -2.05 1.39 0.78; In 35: -0.29 1.93 1.80; In 7: 0.34 -1.38 2.24; In 18: -2.66 -0.60 -0.04; O 124: -1.55 -1.11 -1.97; O 89: -1.71 -1.28 1.74; O 125: 1.56 -1.03 -2.08; O 145: 0.11 0.49 3.33; O 78: 1.38 3.04 0.81; O 123: 3.47 0.52 -0.36; Ga 46: 1.91 -2.81 -1.53; O 75: 0.19 -3.51 -1.41; O 94: 2.47 -1.41 2.61; O 99: 0.09 -3.50 1.64; O 164: 2.80 -2.84 0.11", "O": "atom 83", "is": "a hydroxyl's O", "neighbours_(and_how_many_O_each_metal_has)": "In at 2.27 Å (5 O), In at 2.28 Å (5 O), In at 2.29 Å (6 O); H at 0.967 Å", "from_the_defect_Å": 0.97, "in_the_perfect_film": "In at 2.10 Å (5 O), In at 2.12 Å (5 O), In at 2.16 Å (6 O)", "moved_from_there_Å": 0.07, "initial-state_shift_in_r²SCAN_eV": 1.11, "of_which_the_change_from_the_perfect_film_eV": 1.85, "absorption_in_the_perfect_film": {"cross-section_in_Mb_at_every_0.5_eV_from_528_eV": {"r²SCAN, whole hole": "0.00 0.00 0.00 0.02 0.07 0.18 0.32 0.45 0.63 0.84 0.82 0.60 0.43 0.41 0.52 0.63 0.75 0.81 0.74 0.65 0.63 0.66 0.62 0.66 0.69 0.55 0.43 0.42 0.44 0.47 0.46 0.43 0.39 0.37 0.36 0.34 0.33 0.32 0.31 0.30 0.29", "r²SCAN, half a hole": "0.00 0.00 0.02 0.06 0.14 0.25 0.36 0.48 0.67 0.85 0.89 0.70 0.50 0.48 0.58 0.73 0.84 0.85 0.82 0.78 0.75 0.70 0.73 0.91 0.93 0.73 0.59 0.56 0.56 0.53 0.52 0.51 0.47 0.44 0.42 0.40 0.39 0.38 0.36 0.34 0.34", "LAK, whole hole": "0.00 0.00 0.01 0.02 0.08 0.18 0.32 0.45 0.65 0.84 0.78 0.57 0.42 0.42 0.53 0.64 0.76 0.78 0.69 0.60 0.59 0.63 0.60 0.61 0.65 0.54 0.44 0.43 0.45 0.47 0.46 0.42 0.39 0.37 0.34 0.33 0.32 0.31 0.31 0.29 0.29"}, "peaks_in_eV_(and_Mb)": {"r²SCAN, whole hole": "532.7 (0.87), 536.4 (0.81), 538.4 (0.66), 539.8 (0.70), 542.6 (0.47)", "r²SCAN, half a hole": "532.8 (0.90), 536.3 (0.85), 539.8 (0.96)", "LAK, whole hole": "532.6 (0.85), 536.3 (0.79), 538.5 (0.63), 539.9 (0.66), 542.6 (0.47)"}, "edge_eV": {"r²SCAN, whole hole": 530.76, "r²SCAN, half a hole": 530.5, "LAK, whole hole": 530.75}, "mean_energy_eV": {"r²SCAN, whole hole": 538.31, "r²SCAN, half a hole": 538.43, "LAK, whole hole": 538.29}}, "absorption_with_the_defect": {"cross-section_in_Mb_at_every_0.5_eV_from_528_eV": {"r²SCAN, whole hole": "0.00 0.00 0.00 0.00 0.00 0.00 0.00 0.01 0.03 0.10 0.26 0.57 0.95 1.30 1.33 1.08 0.79 0.55 0.47 0.55 0.69 0.86 0.90 0.76 0.66 0.66 0.66 0.59 0.59 0.66 0.65 0.62 0.57 0.49 0.44 0.38 0.33 0.33 0.33 0.31 0.30", "r²SCAN, half a hole": "0.00 0.00 0.00 0.00 0.00 0.00 0.00 0.01 0.05 0.12 0.24 0.35 0.53 0.85 1.08 1.08 0.95 0.77 0.65 0.64 0.79 0.95 0.93 0.87 0.84 0.80 0.73 0.71 0.81 0.84 0.81 0.81 0.75 0.66 0.57 0.48 0.45 0.44 0.41 0.38 0.35", "LAK, whole hole": "0.00 0.00 0.00 0.00 0.00 0.00 0.00 0.01 0.03 0.10 0.26 0.59 1.00 1.29 1.29 1.07 0.79 0.55 0.46 0.53 0.66 0.82 0.90 0.76 0.63 0.61 0.63 0.58 0.55 0.62 0.64 0.62 0.58 0.51 0.44 0.39 0.33 0.33 0.32 0.30 0.29"}, "peaks_in_eV_(and_Mb)": {"r²SCAN, whole hole": "534.8 (1.37), 538.8 (0.91), 542.7 (0.66)", "r²SCAN, half a hole": "535.2 (1.10), 538.6 (0.97), 542.3 (0.84)", "LAK, whole hole": "534.7 (1.33), 538.9 (0.91), 542.9 (0.65)"}, "edge_eV": {"r²SCAN, whole hole": 532.99, "r²SCAN, half a hole": 533.05, "LAK, whole hole": 532.98}, "mean_energy_eV": {"r²SCAN, whole hole": 539.24, "r²SCAN, half a hole": 539.88, "LAK, whole hole": 539.21}}, "change_from_the_perfect_film_eV": {"edge": {"r²SCAN, whole hole": 2.22, "r²SCAN, half a hole": 2.55, "LAK, whole hole": 2.23}, "mean energy": {"r²SCAN, whole hole": 0.92, "r²SCAN, half a hole": 1.46, "LAK, whole hole": 0.92}}, "run_times": ["r²SCAN ground state, with core levels and field gradients, in VASP, 2 runs (168 to 169 atoms): 690 to 696 s each on 16 vCPUs (AMD EPYC).", "r²SCAN single point with a core hole, and its absorption at that density, in VASP, 2 runs (168 to 169 atoms): 2,134 to 2,746 s each on 16 vCPUs (AMD EPYC).", "r²SCAN single point with half a core hole, and its absorption at that density, in VASP, 2 runs (168 to 169 atoms): 1,521 to 2,293 s each on 16 vCPUs (AMD EPYC, Intel Xeon).", "LAK single point with a core hole, and its absorption at that density, in VASP, 2 runs (168 to 169 atoms): 2,295 to 2,449 s each on 16 vCPUs (AMD EPYC, Intel Xeon).", "LAK ground state, with core levels and field gradients, in VASP, 2 runs (168 to 169 atoms): 721 to 745 s each on 16 vCPUs (Intel Xeon)."]}